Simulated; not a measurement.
{"formula": "CuAg2Au", "space_group": "P4mm", "property": "Bader charges", "method": {"name": "r²SCAN, with Bader's analysis of the density", "program": "our DFT code", "known_error": "In our tests on over 100 crystals, our DFT code's and VASP's mean charges of an element differed by 0.01 e in the median, and by about 0.3 e at most, in perchlorates, where our DFT code's match a calculation with all the electrons."}, "notes": ["Sites are numbered by element in the order of the structure's list, and are given only where an element's atoms differ by 0.05 e or more.", "A Bader charge is not an oxidation state: in a salt it's usually smaller, and in an alloy it also counts how the atoms share the space.", "Our own script averages the atoms' charges, and gives any maximum of the density on a bond between two like atoms of a non-metal or metalloid to those atoms.", "Electrons between the atoms, as in an electride, count as an atom's unless the density has a maximum there.", "The values leave out spin–orbit coupling."], "structure": {"cell": {"a": 2.889, "c": 7.619}, "sites": [["Cu", "1a", 0, 0, 0], ["Ag", "1a", 0, 0, 0.4995], ["Ag", "1b", 0.5, 0.5, 0.7706], ["Au", "1b", 0.5, 0.5, 0.2244]], "relaxed_in": "r²SCAN", "starting_structure": "a calculated one from the Alexandria database"}, "values": {"mean_charges_e": {"Cu": 0.25, "Ag": 0.03, "Au": -0.3}, "charges_of_unlike_sites_e": {"Ag1": 0.1, "Ag2": -0.05}, "mean_basin_volumes_Å3": {"Cu": 11.7, "Ag": 16.7, "Au": 18.6}}, "ground_state": {"method": "r²SCAN", "program": "our DFT code", "energy_above_hull_meV_per_atom": 50, "magnetic_order": "none"}, "run_times": {"this_property": ["Our DFT code, r²SCAN single point with Bader charges (4 atoms, 3,072 k-points): 30 s on 4 vCPUs (AMD EPYC)."]}}